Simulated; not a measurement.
{"formula": "Rb3ScSb2Te6", "space_group": "C2/m", "property": "relaxed structure and formation energy", "method": {"name": "r²SCAN+rVV10", "program": "dft"}, "notes": ["A learned potential took the relaxation's first steps, and DFT finished it. No distortion of lower symmetry was looked for, except any that an order of spins or orbitals brings, so the crystal may be unstable against one.", "The values with spin–orbit coupling rest on a further run, with no atom moved. All the others leave it out.", "The hull is built from a list of measured and predicted phases of these elements, in the same method. Most of those were relaxed by a learned potential and then loosely by DFT, which in a few left the potential's cell as it was.", "In our tests the cohesive energies of 22 transition metals missed by 0.4 eV per atom on average, and a compound carries its elements' errors in proportion.", "A label such as Rb1 counts that element's sites, in the structure's order.", "The formation energy is relative to bcc Rb, hcp Sc (ferromagnetic in r²SCAN+rVV10, unlike the real metal; the moments lower that metal by about 40 meV per Sc atom), rhombohedral Sb and trigonal Te.", "Our list of phases has no other structure of this formula, so none was compared.", "The gap in r²SCAN+rVV10 is typically 20 to 30% too narrow, by our tests.", "With spin–orbit coupling a gap in r²SCAN+rVV10 is usually too narrow, so it needn't be nearer the real one than the gap without."], "structure": {"cell": {"a": 7.684, "b": 13.303, "c": 8.79, "beta": 106.93}, "sites": [["Rb", "2a", 0, 0, 0], ["Rb", "4g", 0, 0.3287, 0], ["Sc", "2d", 0, 0.5, 0.5], ["Sb", "4h", 0, 0.1661, 0.5], ["Te", "4i", 0.2436, 0, 0.6969], ["Te", "8j", 0.2259, 0.3389, 0.695]], "relaxed_in": "r²SCAN+rVV10", "before_relaxation": {"source": "a calculated one from the Alexandria database", "space_group": "C2/m", "cell": {"a": 7.781, "b": 13.473, "c": 8.894, "beta": 106.95}, "sites": [["Rb", "2a", 0, 0, 0], ["Rb", "4g", 0, 0.3288, 0], ["Sc", "2d", 0, 0.5, 0.5], ["Sb", "4h", 0, 0.1661, 0.5], ["Te", "4i", 0.2434, 0, 0.6937], ["Te", "8j", 0.2245, 0.3394, 0.6921]]}}, "values": {"formation_energy_eV_per_atom": -0.9, "energy_above_hull_meV_per_atom": 0, "cohesive_energy_eV_per_atom": 3.18, "band_gap_eV": 1.48, "gap_is_direct": false, "least_direct_gap_eV": 1.57, "density_g_per_cm3": 5.06, "volume_Å3_per_atom": 35.82, "magnetic_order": "none", "formation_energy_with_spin_orbit_eV_per_atom": -0.89, "band_gap_with_spin_orbit_eV": 1.36, "least_direct_gap_with_spin_orbit_eV": 1.48, "dimensions_of_bonding": 3, "is_polar": false, "nearest_neighbours_Å": {"Sc–Te": 2.97, "Sb–Te": 3.08, "Rb–Te": 3.6}, "neighbours": {"Rb1": "6 Te (4 at 3.60 and 2 at 3.67 Å) [RbTe₆ octahedron, angles 73 to 107°]", "Rb2": "6 Te (2 at 3.60, 2 at 3.62 and 2 at 3.65 Å) [RbTe₆ octahedron, angles 73 to 106°]", "Sc": "6 Te (4 at 2.97 and 2 at 2.98 Å) [ScTe₆ octahedron]", "Sb": "6 Te at 3.08 Å [SbTe₆ octahedron, angles 84 to 94°]", "Te1": "1 Sc at 2.98 Å, 2 Sb at 3.08 Å and 3 Rb (2 at 3.62 and 1 at 3.67 Å)", "Te2": "1 Sc at 2.97 Å, 2 Sb at 3.08 Å and 3 Rb (2 at 3.60 and 1 at 3.65 Å)"}, "lowest_mixture_of_other_formulas": [{"formula": "RbSbTe2", "space_group": "R-3m", "share_of_atoms": 0.667, "formation_energy_eV_per_atom": -0.606, "structure_is_by_analogy": true}, {"formula": "RbScTe2", "space_group": "R-3m", "share_of_atoms": 0.333, "formation_energy_eV_per_atom": -1.474, "structure_is_by_analogy": true}], "energy_above_that_mixture_meV_per_atom": -4}, "notes_on_the_results": {"notes": ["Through its 6 Te, Sc shares edges with 6 Sb. Through its 6 Te, Sb shares edges with 3 Sc and 3 Sb. That count leaves out Rb.", "No moments survive from a start with parallel spins.", "The band gap is indirect, from the zone-boundary point k = (0.5, 0.5, −0.5) to the zone-boundary point k = (0, 0, 0.5). The least direct gap lies at the zone-boundary point k = (0, 1, 0.5). Here k is in the reciprocal axes of the conventional cell."], "on_the_method": {"known_error": "On compounds with a large volume per atom in our tests, it missed measured formation enthalpies by 0.06 eV per atom and volumes by 1.7% on average. Its competing phases and elements may have used any of our builds. Put on one zero, their energies agreed within 0.13 meV per atom in nine of ten, but about one magnetic run in fifty ended in another state."}}, "run_times": {"relaxation_and_ground_state": ["The learned potential PET-MAD, first guess at the structure, which DFT may not use (12 atoms): 12 s on 4 vCPUs (AMD EPYC).", "r²SCAN+rVV10 single point, 2 runs (12 atoms): 20 s (18 k-points) and 31 s (3×3×3 k-mesh, spin-polarised) on 4 vCPUs (Intel Xeon).", "r²SCAN+rVV10 relaxation, 2 runs (12 atoms): 7 s (3×3×3 k-mesh, 6 steps) and 12 s (100 k-points, 2 steps) on 16 vCPUs.", "r²SCAN+rVV10 single point with band energies, 2 runs (12 atoms, 3×3×3 k-mesh): 6 s (bands at 58 k-points) and 18 s (bands at 73 k-points) on 16 vCPUs.", "r²SCAN+rVV10+SOC single point with band energies, 2 runs (12 atoms, 18 k-points): 17 s (bands at 10 k-points) and 27 s (with a search for the band edges over many further k-points) on 16 vCPUs (Intel Xeon).", "Together these used 27 vCPU-minutes."]}}